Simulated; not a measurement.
{"formula": "CuTe", "space_group": "Pmmn", "property": "sound speeds, the Debye temperature, and rough estimates of the thermal conductivity", "method": {"name": "Christoffel's equation for sound, starting from the crystal as relaxed in optB88-vdW", "program": "VASP 6.6.1", "run_in": "optB88-vdW", "by_quantity": ["Debye temperature, longitudinal speed of sound, transverse speed of sound: optB88-vdW, from the elastic constants"], "in_general": "The elastic constants, from strained cells in the ground state's own method, give the speeds and the Debye temperature. Cahill's model gives the conductivity of a glass, and Slack's formula a rough one for the crystal, with no scattering calculated and the anharmonicity guessed from Poisson's ratio. In our test on 51 measured crystals, with r²SCAN's elastic constants, Slack's was typically off by a factor of 2.6, either way. The ground state's own program gives the stresses. Our own scripts fit the elastic constants to them, and apply the published formulas."}, "values": {"longitudinal_sound_speed_of_a_polycrystal_in_km/s": 2.62, "shear_sound_speed_of_a_polycrystal_in_km/s": 1.46, "Debye_mean_of_the_sound_speeds_in_km/s": 1.58, "highest_sound_speed_in_any_direction_in_km/s": 3.5, "lowest_sound_speed_in_any_direction_in_km/s": 1.08, "acoustic_impedance_of_a_polycrystal_in_MRayl": 17.7, "Debye_temperature_from_the_elastic_constants_in_K": 164, "least_lattice_thermal_conductivity_at_300_K_by_Cahill's_model_in_W/(m_K)": 0.37, "lattice_thermal_conductivity_at_300_K_by_Slack's_formula_in_W/(m_K)": null}, "structure": {"origin_choice": 2, "cell": {"a": 3.252, "b": 4.015, "c": 7.187}, "sites": [["Cu", "2a", 0.25, 0.25, 0.0385], ["Te", "2b", 0.25, 0.75, 0.2727]], "relaxed_in": "optB88-vdW", "starting_structure": "a measured one from the Crystallography Open Database"}, "notes_on_the_results": {"notes": ["Sound, from the elastic constants by VASP's optB88-vdW: in a polycrystal 2.62 km/s lengthwise and 1.46 in shear, from a bulk modulus of 27.0 GPa, a shear modulus of 14.5 GPa and a density of 6.76 g/cm³. Its acoustic impedance is 17.7 MRayl.", "The three waves' speeds in km/s are 2.72, 1.71 and 1.08 along a; 3.50, 1.71 and 1.51 along b; 2.06, 1.51 and 1.08 along c. Over all directions they range from 1.08 to 3.50.", "Debye temperature: 164 K, from a mean speed of 1.58 km/s, which is over the single crystal's directions and weights the slowest waves most.", "Cahill's model gives 0.37 W/(m K) at 300 K for the conductivity that its lattice would have as a glass, which is roughly the least that it could have.", "In optB88-vdW it is a metal, whose electrons carry and scatter heat, so Slack's estimate is left out."]}, "run_times": {"this_calculation": ["The learned potential PET-OMat, finite-difference Hessian to precondition DFT's relaxation, 6 runs (4 atoms): 8 to 10 s each on 4 vCPUs (AMD EPYC), summing to 52 s.", "VASP, optB88-vdW relaxation in a fixed cell for the elastic constants, 6 runs (4 atoms, 4,554 k-points): from 15 min (3 steps) to 34 min (4 steps) on 16 vCPUs, summing to 2.1 h.", "Together these used 34 vCPU-hours."]}}